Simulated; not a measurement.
{"formula": "HfTi3Sb2", "space_group": "I4mm", "property": "optical response and colour of a metal", "method": {"name": "r²SCAN", "program": "dft", "known_error": "In our tests on 21 metals, its reflectance near 633 nm missed the measured one by 4 percentage points in the median, but by 19 to 28 in copper, TiN and AuAl₂, and in an earlier test by 38 in VN."}, "notes": ["The spectrum is that of independent particles, without local fields or spin–orbit coupling. The free electrons' damping isn't calculated, but taken as 0.1 eV. The transitions between bands are smeared by 0.1 eV, and their lifetimes, which would smooth peaks and dips, are left out.", "A reflectance is a flat surface's at normal incidence, and the colour is that of its mirror reflection in daylight. They and ε are means over polarisations. The film is free-standing and has that mean ε, and the sunlight is AM1.5G. The sphere is far smaller than the wavelength, and a value for a range is a mean over photon energy.", "The lowest plasmon is taken as the first energy at which ε₁ rises through zero with an ε₂ under 2, or under 5 if that zero is sharp. The strongest peak of energy loss can lie far higher. Over 8 eV ε₁ often grazes zero, so the plasmon can be many eV wide, and another zero could have counted. Its energy hasn't been tested against measurement."], "structure": {"cell": {"a": 3.941, "c": 15.1}, "sites": [["Hf", "2a", 0, 0, 0], ["Ti", "2a", 0, 0, 0.3513], ["Ti", "4b", 0, 0.5, 0.1774], ["Sb", "2a", 0, 0, 0.5414], ["Sb", "2a", 0, 0, 0.8116]], "relaxed_in": "r²SCAN", "starting_structure": "a calculated one, made by putting other elements into a structure from the Materials Project or the Crystallography Open Database and relaxing it with the learned potential PET-OMat"}, "values": {"unscreened_plasma_energy_of_free_electrons_eV": 3.3, "least_unscreened_plasma_energy_over_polarisations_eV": 2.32, "polarisation_of_plasmon_and_onset": "across c", "lowest_plasmon_eV": 17.64, "interband_onset_eV": null, "reflectance_percent": {"450 nm": 39, "550 nm": 45, "633 nm": 50, "650 nm": 51}, "permittivity_at_633_nm": {"ε1": -1.1, "ε2": 15}, "interband_ε2": {"0.5 eV": 39, "0.75 eV": 40, "1 eV": 37, "1.25 eV": 30, "1.5 eV": 25, "2 eV": 14, "3 eV": 12, "5 eV": 10}, "plasmonic_quality_−ε1/ε2_at_633_nm": 0.08, "colour_CIELAB": {"L*": 74, "a*": 1, "b*": 7, "C*": 7}, "sunlight_absorbed_by_an_opaque_piece_percent": 46, "daylight_through_a_10_nm_film_percent": 33, "width_of_hyperbolic_range_eV": 0.0, "absorption_of_a_small_sphere_in_water_um2_per_um3": {"400 to 700 nm": 18, "700 to 1350 nm": 5.6}, "mean_interband_ε2_from_800_to_2500_nm": 34}, "ground_state": {"method": "r²SCAN", "program": "dft", "energy_above_hull_meV_per_atom": 22, "magnetic_order": "none"}, "notes_on_the_results": {"notes": ["The free electrons' plasma energy is 3.30 eV (3.7 across c and 2.3 along c). The plasmon is given for light polarised across c, where the crystal conducts best. That polarisation's ε₁ first rises through zero at 0.69 eV, but with an ε₂ of 44 that is too damped to count as a plasmon. The lowest zero that is sharp, or has little loss, is the plasmon at 17.64 eV.", "For light polarised across c, the ε₂ of the transitions between bands is already over 1 at 0.3 eV, the lowest energy that is looked at, so no onset is given. A clear window, in which it stays under 1 just above the plasmon, is looked for only where the plasmon lies under 5 eV.", "At 633 nm, depending on the polarisation, it reflects 48% across c and 54% along c, a contrast of 6 points.", "The absorption of a small sphere of it in water has no strong, clear peak between 0.5 and 5 eV, but rises to 45 μm² per μm³ by 5 eV. The sphere's plasmon needs ε₁ near −3.5 and a small ε₂.", "From 5.91 eV to 7.08 eV, ε₁ is negative for one polarisation and positive for another, and that is the widest of several such stretches. But to count as hyperbolic it has to be larger in size than ε₂ in both, and no such range is 0.05 eV wide. Within that stretch it comes nearest at 6.36 eV, where ε is −3.2 + 8.7i across c and 2.2 + 7.8i along c."]}, "run_times": {"this_property": ["r²SCAN single point with independent-particle optics (6 atoms, 512 k-points, 102 bands, k·p interpolation between the k-points): 67 s on 4 vCPUs (AMD EPYC)."]}}